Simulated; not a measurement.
{"formula": "C8H5CuN2O2", "space_group": "P2_1/c", "property": "band gap", "method": {"name": "HSE06, without phonons or spin–orbit coupling, but for the values that name the coupling", "program": "dft", "known_error": "In our tests on 80 compounds of Cu or Ag, HSE06 missed the measured gap by 0.35 eV on average, and was usually too narrow."}, "notes": ["The remaining notes are on the crystal's structure and ground state.", "r²SCAN binds monovalent Cu in oxides too weakly against divalent Cu and the metal, by about 0.1 eV for each Cu atom in our test against measurement. So it makes Cu₂O unstable against CuO and Cu, though the real one is stable."], "values": {"band_gap_eV": 1.88, "gap_type": "direct", "valence_top_at": "Γ", "conduction_bottom_at": "Γ", "least_direct_gap_eV": 1.88, "band_gap_with_spin_orbit_eV": 1.87}, "structure": {"cell": {"a": 6.97, "b": 7.736, "c": 12.71, "beta": 101.94}, "sites": [["Cu", "4e", 0.0484, 0.0278, 0.0989], ["C", "4e", 0.1657, 0.0079, 0.3516], ["C", "4e", 0.1713, 0.7104, 0.0306], ["C", "4e", 0.2525, 0.0709, 0.4583], ["C", "4e", 0.2543, 0.5378, 0.0471], ["C", "4e", 0.3291, 0.2381, 0.4731], ["C", "4e", 0.3342, 0.0231, 0.6506], ["C", "4e", 0.4092, 0.2041, 0.0759], ["C", "4e", 0.4136, 0.1869, 0.6645], ["O", "4e", 0.1468, 0.099, 0.2685], ["O", "4e", 0.1654, 0.694, 0.6123], ["N", "4e", 0.1008, 0.7328, 0.4313], ["N", "4e", 0.1044, 0.6571, 0.8465], ["H", "4e", 0.0394, 0.7096, 0.7743], ["H", "4e", 0.3227, 0.1803, 0.9031], ["H", "4e", 0.3301, 0.5598, 0.2187], ["H", "4e", 0.4699, 0.0747, 0.0879], ["H", "4e", 0.4768, 0.232, 0.7448]], "relaxed_in": "r²SCAN+rVV10", "starting_structure": "a measured one from the Crystallography Open Database"}, "ground_state": {"method": "r²SCAN+rVV10", "program": "dft", "energy_above_hull_meV_per_atom": 239, "band_gap_eV": 0.75, "magnetic_order": "none"}, "notes_on_the_results": {"notes": ["The gap with spin–orbit coupling is HSE06's, less the 0.01 eV that the coupling takes from the gap in r²SCAN on this structure.", "The remaining notes are on the crystal's structure and ground state.", "Its volume ends 7% smaller than in the measured structure from which it began. The calculation leaves out thermal and zero-point expansion."]}, "run_times": {"this_property": ["HSE06 single point with band energies (72 atoms, 24 k-points, bands at 4 k-points): 62 s on 32 vCPUs (AMD EPYC).", "r²SCAN single point, 2 runs (72 atoms): 9 s (18 k-points) and 20 s (75 k-points) on 16 vCPUs (AMD EPYC).", "r²SCAN single point with band energies, 2 runs (72 atoms, 36 k-points): 14 s (bands at 5 k-points) and 46 s (bands at 96 k-points) on 16 vCPUs (AMD EPYC).", "r²SCAN+SOC single point with band energies (72 atoms, 24 k-points, with a search for the band edges over many further k-points): 56 s on 16 vCPUs (AMD EPYC).", "Together these used 72 vCPU-minutes.", "Of these, the runs added for a study of the band edges with spin–orbit coupling (methods run: r²SCAN, r²SCAN+SOC) used 39 vCPU-minutes.", "A calculation may also rest on runs that weren't added for it."]}}